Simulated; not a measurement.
{"series": "A molecule parts over two of the surface's atoms (the etchant: HF; the proton's relay: H₂O; the cation's halogens: F; the atoms to which its halves are drawn: a cation and N)", "what_changes": "the surface and its site", "about": "These values are gathered from the members' own records, and the series may have further members that aren't given here. A pair of members is compared in the methods that have both. The methods disagree on it if two put it in opposite orders, each by more than any stated margin, and it's otherwise too close to tell if one is within that margin. Signs are counted likewise. A percentage is null where the mean size is within the margin. Agreement between methods doesn't show that they're right.", "quantities": [{"quantity": "the adsorption energy, in eV", "methods_and_checks": ["Plane-wave PAW DFT on slabs in VASP 6.6.1, with no zero-point terms. A learned potential proposed the structures, r²SCAN+rVV10 converged them, and any other method is a single point on those. This sort of step hasn't been checked against measurements. Where 17 saddles from the same search were set against experiments, mostly for small molecules on silicon and metals, r²SCAN+rVV10's energy from the gas was off by 0.38 eV on average (70% of their mean size), and too low in 16. These checks, and any counts of repeated searches, are from calculations in our DFT code, another code. The quickest 26 of 28 steps that were searched afresh in both codes had the same sort of outcome, though in one a search found only a part of the path. Their r²SCAN+rVV10 barriers and other energies differed by a mean 0.018 eV (under 2%), and by at most 0.05 eV but for two reaction energies (0.13 and 0.28 eV), whose searches probably found different products. The other 2 weren't compared. RPBE has no dispersion term, so can put a state that dispersion binds, as it does a large adsorbed molecule, far too high. The methods' agreement is therefore also counted without it."], "members": [{"member": "AlN(0001), with three F for every four top Al atoms; site 2, Al and N", "note": "Its own record lists a doubt. Its path starts after some of the surface's atoms have changed their bonds, whose barrier wasn't calculated.", "r²SCAN+rVV10": -3.99, "HSE06-D3(BJ)": -3.76, "rev-vdW-DF2": -3.39, "RPBE": -2.49}, {"member": "AlN(10-10), with one F on each top Al and one H on each top N; site 1, Al and N", "note": "In its path's product the new halogen also bridges to a second cation, Al90.", "r²SCAN+rVV10": -1.27, "HSE06-D3(BJ)": -1.12, "rev-vdW-DF2": -1.11, "RPBE": -0.52}], "agreement": {"margin": 0.03, "all methods but RPBE": {"on_each_member's_sign": {"agree": 2, "disagree": 0}, "on_each_pair's_order": {"agree": 1, "disagree": 0}}, "all methods": {"on_each_member's_sign": {"agree": 2, "disagree": 0}, "on_each_pair's_order": {"agree": 1, "disagree": 0}}, "HSE06-D3(BJ) against r²SCAN+rVV10": {"on_each_member's_sign": {"agree": 2, "disagree": 0}, "on_each_pair's_order": {"agree": 1, "disagree": 0}, "mean_difference": 0.19, "mean_absolute_difference_as_percent_of_the_mean_size": 7.2, "mean_absolute_difference_in_changes_between_members_as_percent_of_their_mean_size": 2.9}, "rev-vdW-DF2 against r²SCAN+rVV10": {"on_each_member's_sign": {"agree": 2, "disagree": 0}, "on_each_pair's_order": {"agree": 1, "disagree": 0}, "mean_difference": 0.38, "mean_absolute_difference_as_percent_of_the_mean_size": 14.4, "mean_absolute_difference_in_changes_between_members_as_percent_of_their_mean_size": 16.2}, "RPBE against r²SCAN+rVV10": {"on_each_member's_sign": {"agree": 2, "disagree": 0}, "on_each_pair's_order": {"agree": 1, "disagree": 0}, "mean_difference": 1.12, "mean_absolute_difference_as_percent_of_the_mean_size": 42.8, "mean_absolute_difference_in_changes_between_members_as_percent_of_their_mean_size": 27.6}}}, {"quantity": "the reaction energy, in eV", "methods_and_checks": ["Plane-wave PAW DFT on slabs in VASP 6.6.1, with no zero-point terms. A learned potential proposed the structures, r²SCAN+rVV10 converged them, and any other method is a single point on those. This sort of step hasn't been checked against measurements. Where 17 saddles from the same search were set against experiments, mostly for small molecules on silicon and metals, r²SCAN+rVV10's energy from the gas was off by 0.38 eV on average (70% of their mean size), and too low in 16. These checks, and any counts of repeated searches, are from calculations in our DFT code, another code. The quickest 26 of 28 steps that were searched afresh in both codes had the same sort of outcome, though in one a search found only a part of the path. Their r²SCAN+rVV10 barriers and other energies differed by a mean 0.018 eV (under 2%), and by at most 0.05 eV but for two reaction energies (0.13 and 0.28 eV), whose searches probably found different products. The other 2 weren't compared. RPBE has no dispersion term, so can put a state that dispersion binds, as it does a large adsorbed molecule, far too high. The methods' agreement is therefore also counted without it."], "members": [{"member": "AlN(0001), with three F for every four top Al atoms; site 2, Al and N", "note": "Its own record lists a doubt. Its path starts after some of the surface's atoms have changed their bonds, whose barrier wasn't calculated. It's to the lowest product found, which is at another bond or site than the path. The lowest product also has Al85–F114 formed, which its energy includes.", "r²SCAN+rVV10": -1.56, "HSE06-D3(BJ)": -1.32, "rev-vdW-DF2": -1.22, "RPBE": -0.63}, {"member": "AlN(10-10), with one F on each top Al and one H on each top N; site 1, Al and N", "note": "It's to the lowest product found, which is at another bond or site than the path. The path's own is +1.37 eV in r²SCAN+rVV10.", "r²SCAN+rVV10": -0.03, "HSE06-D3(BJ)": 0.22, "rev-vdW-DF2": 0.17, "RPBE": 0.7}], "agreement": {"margin": 0.03, "all methods but RPBE": {"on_each_member's_sign": {"agree": 1, "disagree": 0, "too_close_to_tell": 1}, "on_each_pair's_order": {"agree": 1, "disagree": 0}}, "all methods": {"on_each_member's_sign": {"agree": 1, "disagree": 0, "too_close_to_tell": 1}, "on_each_pair's_order": {"agree": 1, "disagree": 0}}, "HSE06-D3(BJ) against r²SCAN+rVV10": {"on_each_member's_sign": {"agree": 1, "disagree": 0, "too_close_to_tell": 1}, "on_each_pair's_order": {"agree": 1, "disagree": 0}, "mean_difference": 0.245, "mean_absolute_difference_as_percent_of_the_mean_size": 30.8, "mean_absolute_difference_in_changes_between_members_as_percent_of_their_mean_size": 0.7}, "rev-vdW-DF2 against r²SCAN+rVV10": {"on_each_member's_sign": {"agree": 1, "disagree": 0, "too_close_to_tell": 1}, "on_each_pair's_order": {"agree": 1, "disagree": 0}, "mean_difference": 0.27, "mean_absolute_difference_as_percent_of_the_mean_size": 34.0, "mean_absolute_difference_in_changes_between_members_as_percent_of_their_mean_size": 9.2}, "RPBE against r²SCAN+rVV10": {"on_each_member's_sign": {"agree": 1, "disagree": 0, "too_close_to_tell": 1}, "on_each_pair's_order": {"agree": 1, "disagree": 0}, "mean_difference": 0.83, "mean_absolute_difference_as_percent_of_the_mean_size": 104.4, "mean_absolute_difference_in_changes_between_members_as_percent_of_their_mean_size": 13.1}}}]}